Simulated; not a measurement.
{"formula": "Zn2SnGeN4", "space_group": "Pmn2_1", "property": "phonon spectrum", "method": {"name": "harmonic phonons by finite displacements in r²SCAN", "program": "The DFT code for the forces and phonopy 4.13 for the interpolation, with our own scripts for the force constants and sums", "known_error": "In our tests of r²SCAN on insulators without moments, the highest optical frequency at Γ, without any longitudinal shift, was typically 1.3% from the measured one (91 crystals) and the entropy at 298 K 1.2% (62), with nine in ten within about 6 and 4%, but one soft polar mode was 30% too low."}, "notes": ["The force constants are from frozen waves at 8 distinct wavevectors, on a superlattice that is at least 10 Å across.", "The LO–TO splitting is from Born charges and ε∞ found by perturbation theory with r²SCAN.", "The optical frequencies at Γ are without the shift of the longitudinal modes.", "The sums over the modes are given whether or not the crystal survives to each temperature, and leave out anharmonicity and thermal expansion.", "An instability between the calculated wavevectors could be missed, as could a weak one to a uniform strain.", "The Debye temperature is that of a Debye spectrum with the same mean frequency, and can lie far from the usual one, which rests on the sound waves.", "The dispersion's lines are in the reciprocal axes of the conventional cell, and run from Γ up to the wave that doubles the primitive cell. A point with * is interpolated, which is least sure for the lowest branches, and can make a real mode imaginary. At ζ = 0 the longitudinal modes have their shift for that direction.", "Wavevectors q are in the reciprocal axes of the conventional cell.", "The values leave out spin–orbit coupling."], "values": {"has_imaginary_modes": false, "highest_frequency_cm-1": 756, "optical_frequencies_at_gamma_cm-1": [106, 114, 117, 136, 149, 150, 156, 163, 165, 183, 185, 187, 194, 197, 214, 259, 261, 268, 273, 286, 299, 423, 441, 465, 486, 492, 502, 530, 547, 549, 560, 565, 570, 585, 586, 612, 617, 646, 648, 680, 682, 700, 708, 713, 731], "highest_longitudinal_frequency_at_gamma_cm-1": 756, "frequencies_at_zone_boundary_cm-1": {"q = (0, 1/2, 0)": [78, 78, 89, 101, 111, 130, 136, 143, 144, 150, 151, 169, 182, 183, 187, 190, 198, 206, 250, 252, 274, 285, 290, 293, 428, 446, 468, 472, 493, 511, 536, 539, 546, 560, 569, 579, 591, 594, 636, 637, 648, 648, 681, 692, 703, 712, 724, 740], "q = (1/2, 0, 0)": [83, 83, 89, 89, 144, 144, 151, 151, 159, 159, 161, 161, 183, 183, 185, 185, 208, 208, 253, 253, 260, 260, 279, 279, 468, 468, 484, 484, 514, 514, 531, 531, 544, 544, 567, 567, 598, 598, 612, 612, 677, 677, 689, 689, 712, 712, 736, 736], "q = (0, 0, 1/2)": [87, 87, 89, 89, 120, 120, 131, 131, 145, 145, 149, 149, 179, 179, 182, 182, 204, 204, 269, 269, 287, 287, 295, 295, 435, 435, 473, 473, 491, 491, 560, 560, 570, 570, 578, 578, 580, 580, 618, 618, 646, 646, 676, 676, 712, 712, 742, 742], "q = (1/2, 1/2, 0)": [107, 107, 110, 110, 125, 125, 132, 132, 159, 159, 169, 169, 191, 191, 201, 201, 212, 212, 234, 234, 261, 261, 278, 278, 458, 458, 478, 478, 511, 511, 523, 523, 553, 553, 586, 586, 590, 590, 616, 616, 673, 673, 697, 697, 703, 703, 730, 730], "q = (0, 1/2, 1/2)": [110, 110, 119, 119, 126, 126, 133, 133, 144, 144, 151, 151, 157, 157, 161, 161, 225, 225, 249, 249, 285, 285, 308, 308, 437, 437, 485, 485, 498, 498, 526, 526, 567, 567, 586, 586, 587, 587, 631, 631, 648, 648, 678, 678, 708, 708, 738, 738], "q = (1/2, 0, 1/2)": [113, 113, 115, 115, 132, 132, 135, 135, 142, 142, 150, 150, 183, 183, 194, 194, 214, 214, 248, 248, 278, 278, 283, 283, 458, 458, 472, 472, 514, 514, 530, 530, 571, 571, 578, 578, 584, 584, 613, 613, 670, 670, 679, 679, 713, 713, 740, 740], "q = (1/2, 1/2, 1/2)": [119, 119, 122, 122, 136, 136, 145, 145, 149, 149, 157, 157, 162, 162, 168, 168, 241, 241, 260, 260, 267, 267, 277, 277, 462, 462, 483, 483, 500, 500, 517, 517, 564, 564, 586, 586, 597, 597, 621, 621, 663, 663, 680, 680, 709, 709, 738, 738]}, "dispersion_cm-1": {"(ζ, 0, 0)": {"ζ = 0": [0, 0, 0, 106, 114, 117, 136, 149, 150, 156, 164, 165, 183, 185, 187, 194, 197, 214, 259, 261, 268, 273, 289, 299, 423, 465, 486, 492, 496, 504, 530, 547, 549, 560, 565, 585, 585, 586, 612, 617, 645, 680, 682, 700, 708, 713, 731, 734], "ζ = 1/4*": [43, 45, 86, 116, 117, 133, 137, 140, 151, 163, 171, 172, 173, 179, 189, 189, 198, 217, 258, 259, 262, 270, 278, 292, 443, 467, 484, 495, 497, 509, 532, 541, 542, 554, 568, 574, 591, 596, 611, 616, 657, 681, 681, 698, 710, 713, 733, 735], "ζ = 1/2": [83, 83, 89, 89, 144, 144, 151, 151, 159, 159, 161, 161, 183, 183, 185, 185, 208, 208, 253, 253, 260, 260, 279, 279, 468, 468, 484, 484, 514, 514, 531, 531, 544, 544, 567, 567, 598, 598, 612, 612, 677, 677, 689, 689, 712, 712, 736, 736]}, "(0, ζ, 0)": {"ζ = 0": [0, 0, 0, 106, 114, 117, 136, 149, 150, 156, 163, 165, 183, 185, 187, 194, 197, 214, 261, 268, 268, 273, 286, 299, 423, 441, 465, 486, 502, 511, 530, 547, 554, 560, 570, 585, 586, 612, 614, 645, 648, 649, 682, 690, 700, 708, 731, 739], "ζ = 1/4*": [47, 48, 94, 102, 120, 124, 130, 142, 150, 150, 153, 157, 173, 176, 184, 198, 206, 221, 253, 263, 269, 279, 291, 293, 425, 443, 469, 477, 503, 511, 530, 542, 552, 553, 576, 578, 589, 600, 626, 645, 646, 648, 681, 692, 702, 709, 728, 740], "ζ = 1/2": [78, 78, 89, 101, 111, 130, 136, 143, 144, 150, 151, 169, 182, 183, 187, 190, 198, 206, 250, 252, 274, 285, 290, 293, 428, 446, 468, 472, 493, 511, 536, 539, 546, 560, 569, 579, 591, 594, 636, 637, 648, 648, 681, 692, 703, 712, 724, 740]}, "(0, 0, ζ)": {"ζ = 0": [0, 0, 0, 106, 114, 117, 136, 149, 150, 156, 163, 165, 183, 185, 187, 194, 198, 214, 259, 263, 268, 277, 286, 299, 423, 441, 486, 492, 500, 502, 547, 549, 560, 565, 570, 585, 585, 600, 615, 617, 645, 648, 680, 686, 705, 713, 731, 756], "ζ = 1/4*": [50, 51, 104, 109, 110, 120, 122, 140, 146, 149, 156, 161, 165, 176, 183, 184, 193, 232, 267, 269, 280, 285, 285, 293, 426, 440, 479, 488, 491, 496, 552, 556, 562, 569, 573, 583, 583, 592, 617, 618, 646, 647, 677, 681, 708, 714, 734, 752], "ζ = 1/2": [87, 87, 89, 89, 120, 120, 131, 131, 145, 145, 149, 149, 179, 179, 182, 182, 204, 204, 269, 269, 287, 287, 295, 295, 435, 435, 473, 473, 491, 491, 560, 560, 570, 570, 578, 578, 580, 580, 618, 618, 646, 646, 676, 676, 712, 712, 742, 742]}}, "density_of_states": {"bin_width_cm-1": 40, "percent_of_modes": [0, 1, 8, 14, 11, 3, 8, 4, 0, 0, 1, 6, 6, 6, 10, 4, 6, 7, 4]}, "mean_frequency_cm-1": 386, "mean_frequency_by_element_cm-1": {"Zn": 185, "Sn": 189, "Ge": 276, "N": 563}, "debye_temperature_of_the_mean_frequency_K": 740, "widest_gap_cm-1": 115, "branch_groups": [{"branches": 24, "range_cm-1": [0, 308], "kinetic_energy_percent": {"Zn": 48, "Sn": 23, "Ge": 22}}, {"branches": 22, "range_cm-1": [423, 714], "kinetic_energy_percent": {"N": 93}}, {"branches": 2, "range_cm-1": [724, 756], "kinetic_energy_percent": {"N": 95}}], "zero_point_energy_meV_per_atom": 71.8, "vibrational_free_energy_meV_per_atom": {"50 K": 72, "100 K": 70, "200 K": 62, "298 K": 46, "600 K": -37, "1000 K": -201}, "vibrational_entropy_J_per_K_mol_atoms": {"50 K": 1.0, "100 K": 4.6, "200 K": 12.1, "298 K": 18.6, "600 K": 33.2, "1000 K": 45.2}, "isochoric_heat_capacity_J_per_K_mol_atoms": {"50 K": 2.8, "100 K": 7.7, "200 K": 14.2, "298 K": 18.3, "600 K": 22.8, "1000 K": 24.1}, "isochoric_specific_heat_at_298_K_J_per_g_K": 0.386, "mean_on_site_force_constant_N_per_m": {"Zn": 160, "Sn": 361, "Ge": 427, "N": 277}, "rms_displacement_along_one_axis_at_298_K_Å": {"Zn": 0.072, "Sn": 0.061, "Ge": 0.057, "N": 0.068}, "rms_displacement_along_one_axis_at_0_K_Å": {"Zn": 0.04, "Sn": 0.031, "Ge": 0.033, "N": 0.05}, "rms_displacement_by_axis_at_298_K_Å": {"Zn": {"a": 0.074, "b": 0.07, "c": 0.073}, "Sn": {"a": 0.059, "b": 0.062, "c": 0.062}, "Ge": {"a": 0.056, "b": 0.058, "c": 0.058}, "N": {"a": 0.068, "b": 0.067, "c": 0.068}}}, "structure": {"cell": {"a": 6.487, "b": 5.702, "c": 5.335}, "sites": [["Zn", "4b", 0.2492, 0.166, 0], ["Sn", "2a", 0, 0.3411, 0.5004], ["Ge", "2a", 0, 0.672, 0.0017], ["N", "2a", 0, 0.3608, 0.8885], ["N", "2a", 0, 0.6741, 0.3506], ["N", "4b", 0.2339, 0.8284, 0.8833]], "relaxed_in": "r²SCAN", "starting_structure": "a calculated one from the Alexandria database"}, "ground_state": {"method": "r²SCAN", "program": "dft", "energy_above_hull_meV_per_atom": 11, "magnetic_order": "none"}, "notes_on_the_results": {"notes": ["The zone's boundary is listed only where a wave doubles the cell. The softest mode there has 43% of its kinetic energy on Sn, 25% on Zn, 20% on Ge and 12% on N. Sn moves furthest.", "The remaining notes are on the crystal's structure and ground state.", "At its size, the gap in r²SCAN is typically 20 to 40% too narrow, by our tests, and can be under half the real one."]}, "run_times": {"this_property": ["r²SCAN single point (16 atoms, 128 k-points): 27 s on 4 vCPUs (AMD EPYC).", "r²SCAN single point, 118 runs: from 12 s (16 atoms, 128 k-points) to 43 s (32 atoms, 64 k-points) on 16 vCPUs (AMD EPYC), summing to 48 min.", "r²SCAN DFPT permittivity and Born charges with their ground state (16 atoms, 120 k-points, 720-point k-mesh for the density and further k-points of its own for the field's response): 2.0 min on 16 vCPUs (AMD EPYC).", "phonopy, phonon spectrum and thermal properties from given force constants (16 atoms): 6 s on 4 vCPUs (Intel Xeon).", "phonopy, phonon density of states from given force constants (16 atoms): 2 s on 4 vCPUs (Intel Xeon).", "phonopy, phonon dispersion from given force constants (16 atoms): 1 s on 4 vCPUs (Intel Xeon).", "Together these used 13 vCPU-hours."]}}